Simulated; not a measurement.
{"formula": "Ca(VO)2(PO4)2", "space_group": "Fdd2", "property": "band gap", "method": {"name": "HSE06, without phonons or spin–orbit coupling", "program": "dft", "known_error": "In our tests on seven magnetic oxides of Ti or V, HSE06's gap was 0.9 to 2.2 eV wider than the measured one."}, "notes": ["The least direct gap is taken within one spin.", "Excitations within a partly filled d shell can absorb light far below this gap.", "Coordinates of k are in the reciprocal axes of the conventional cell.", "The remaining notes are on the crystal's structure and ground state.", "r²SCAN+U can choose the wrong magnetic order, or give one to a crystal that really has none.", "A U can give moments to a compound with one d electron that really has none, as it does the metal SrVO₃, and VO₂, whose ions really pair."], "caution": "The crystal's structure or ground state is in some doubt; see the notes after the results.", "values": {"band_gap_eV": 3.28, "gap_type": "indirect, but nearly direct", "valence_top_at": "Γ", "conduction_bottom_at": "zone-boundary point k = (0.5, 0.5, 0.5)", "least_direct_gap_eV": 3.29, "least_direct_gap_at": "Γ", "sizes_of_the_largest_moments_within_atomic_spheres_μB": {"V": 0.74, "O": 0.12}}, "measured": ["Measured: ordered moment 0.9 μB (powder, for V, 1.8 K, saturation magnetization per V)."], "structure": {"cell": {"a": 11.671, "b": 15.824, "c": 7.207}, "sites": [["Ca", "8a", 0, 0, 0], ["V", "16b", 0.1112, 0.1186, 0.6063], ["P", "16b", 0.0004, 0.2077, 0.9951], ["O", "16b", 0.0006, 0.0831, 0.493], ["O", "16b", 0.0116, 0.1481, 0.8286], ["O", "16b", 0.0137, 0.3493, 0.6661], ["O", "16b", 0.1049, 0.2338, 0.4774], ["O", "16b", 0.108, 0.264, 0.012]], "relaxed_in": "r²SCAN+U (U = 1 eV on V)", "starting_structure": "a measured one from the Crystallography Open Database"}, "ground_state": {"method": "r²SCAN+U", "program": "dft", "energy_above_hull_meV_per_atom": 0, "band_gap_eV": 1.69, "magnetic_order": "ferromagnetic", "kind_of_order_is_decided_in_this_method": false}, "notes_on_the_results": {"notes": ["Both edges belong to the majority spin.", "The remaining notes are on the crystal's structure and ground state.", "The magnetic order is undecided, since the lowest states are too close to rank with confidence.", "The gap depends on the order: in r²SCAN+U and on the same k-points, another state, with opposed spins and no net moment, has a gap that is 0.09 eV wider."]}, "run_times": {"this_property": ["HSE06 single point with band energies (30 atoms, 3×3×3 k-mesh, bands at 4 k-points, spin-polarised): 2.1 min on 16 vCPUs (AMD EPYC)."]}}